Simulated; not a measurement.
{"formula": "Ta3V3Ir2", "space_group": "R32", "property": "electric field gradients and quadrupole couplings", "method": {"name": "r²SCAN", "program": "dft", "known_error": "These runs use's own PAW data, which differ from the ground state's."}, "notes": ["The gradients are for atoms at rest. Vzz is the tensor's principal value of largest size. A coupling is the size of eQVzz/h, for the isotope's tabulated quadrupole moment Q (Stone, IAEA, INDC(NDS)-0833, 2021).", "Spin–orbit coupling is left out, which can move the gradients at and beside Ta and Ir. In our tests it moved some heavy elements' by next to nothing, and Bi's in Bi₂Se₃ by over half."], "caution": "Some of these results are doubtful; see the notes after them.", "values": {"sites": {"Ta": {"Vzz_1e21_V_per_m2": 17.6, "asymmetry": 0.01, "isotope": "181Ta", "quadrupole_coupling_size_MHz": 1352, "highest_NQR_line_MHz": 290}, "V": {"Vzz_1e21_V_per_m2": -0.79, "asymmetry": 0.11, "isotope": "51V", "quadrupole_coupling_size_MHz": 0.992, "highest_NQR_line_MHz": 0.212}, "Ir": {"Vzz_1e21_V_per_m2": 0.44, "asymmetry": 0.0, "Vzz_axis": "along c", "isotope": "191Ir", "quadrupole_coupling_size_MHz": 8.73, "highest_NQR_line_MHz": 4.36}}}, "structure": {"cell": {"a": 7.01, "c": 8.614}, "sites": [["Ta", "9d", 0.7471, 0, 0], ["V", "9e", 0.2468, 0, 0.5], ["Ir", "6c", 0, 0, 0.2521]], "relaxed_in": "r²SCAN", "starting_structure": "a calculated one from the Open Quantum Materials Database"}, "ground_state": {"method": "r²SCAN", "program": "dft", "energy_above_hull_meV_per_atom": 26, "magnetic_order": "none"}, "notes_on_the_results": {"notes": ["By Löwdin's projections in the DFT code, Ir's d orbitals hold 7.82 electrons, and dxy + dx²−y² − (dxz + dyz)/2 − dz² is 0.00, with z along the axis of Vzz. These counts move charge from anions to cations, so they compare only between sites with like neighbours, and to about 0.03 electron. A positive imbalance makes Vzz more positive, but uneven p orbitals, which aren't counted, often outweigh it.", "The gradient at Ir is less sure than the known error says.", "At Ta and V, a coarser mesh of k-points may change the gradient by up to a quarter, or by 0.04 × 10²¹ V/m² where it is small."]}, "run_times": {"this_property": ["r²SCAN single point with electric field gradients (8 atoms, 3,456 k-points): 2.4 min on 4 vCPUs (Intel Xeon).", "r²SCAN single point with electric field gradients on a coarser k-mesh as a check (8 atoms, 1,458 k-points): 66 s on 4 vCPUs (Intel Xeon).", "r²SCAN single point (8 atoms, 686 k-points): 35 s on 4 vCPUs (AMD EPYC).", "Together these used 16 vCPU-minutes."]}}